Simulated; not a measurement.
{"formula": "SrAu2Al2", "space_group": "I4/mmm", "property": "Mössbauer parameters", "of": {"nucleus": "197Au"}, "method": {"name": "r²SCAN", "program": "dft", "known_error": "Those of linear gold(I) were 11 to 38% too small, and those of square-planar gold(III) up to 1.9 mm/s off, most of all where the measured one is near zero."}, "notes": ["Spin–orbit coupling is left out, which can move the gradients at and beside Au. In our tests it moved some heavy elements' by next to nothing, and Bi's in Bi₂Se₃ by over half.", "The line was fitted to shifts from −1.47 to +2.45 mm/s, so one outside that range may be further off."], "values": {"sites": {"Au": {"isomer_shift_mm_per_s": null, "quadrupole_splitting_mm_per_s": 0.1, "Vzz_1e21_V_per_m2": 0.92, "asymmetry": 0, "Vzz_axis": "along c (towards a neighbouring Au)"}}}, "structure": {"cell": {"a": 4.353, "c": 11.326}, "sites": [["Sr", "2a", 0, 0, 0], ["Au", "4e", 0, 0, 0.3729], ["Al", "4d", 0, 0.5, 0.25]], "relaxed_in": "r²SCAN", "starting_structure": "a calculated one from the Open Quantum Materials Database"}, "ground_state": {"method": "r²SCAN", "program": "dft", "energy_above_hull_meV_per_atom": 0, "magnetic_order": "none"}, "notes_on_the_results": {"notes": ["The parameters are for atoms at rest. Velocities are for the γ ray of 77.3 keV. The splitting has the sign of eQVzz, for the ground level's tabulated quadrupole moment Q of +547 mb (Stone, IAEA, INDC(NDS)-0833, 2021).", "At Au the isomer shift comes out as +5.52 mm/s.", "By Löwdin's projections in the DFT code, Au's d orbitals hold 9.59 electrons, and dxy + dx²−y² − (dxz + dyz)/2 − dz² is −0.04, with z along the axis of Vzz. These counts move charge from anions to cations, so they compare only between sites with like neighbours, and to about 0.03 electron. A positive imbalance makes Vzz more positive, but uneven p orbitals, which aren't counted, often outweigh it.", "The isomer shift is against a source in Pt, from the density at the nucleus by a straight line that is fitted to the measured shifts of 12 sites. It misses those by nearly a fifth of their range, so the shift isn't given as a value."]}, "run_times": {"this_property": ["r²SCAN single point with electric field gradients (5 atoms, 4,000 k-points): 28 s on 4 vCPUs (Intel Xeon).", "r²SCAN single point with electric field gradients on a coarser k-mesh as a check (5 atoms, 1,728 k-points): 28 s on 4 vCPUs (Intel Xeon).", "r²SCAN single point (5 atoms, 864 k-points): 16 s on 4 vCPUs (Intel Xeon).", "Together these used 4.8 vCPU-minutes."]}}